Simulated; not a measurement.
{"formula": "LaVO4", "space_group": "I4_1/amd", "property": "elastic stiffness", "method": {"name": "r²SCAN, from the stresses under strains of about 1% with the atoms relaxed, at 0 K", "program": "dft", "known_error": "In our tests of r²SCAN on semiconductors and insulators without moments, the bulk modulus was typically 6% from the measured one (167 crystals), and the shear modulus 4%, mostly too high (57)."}, "notes": ["The constants are the independent ones, in Voigt's notation, with x along a and y in the plane of a and b.", "The first three moduli are a polycrystal's, as Hill's means of Reuss's and Voigt's bounds, and they give the sound speeds and the Debye temperature. The hydrostatic bulk modulus is a single crystal's, in the limit of zero pressure. The minimum conductivity is Cahill's estimate of what vibrations alone would carry in the same solid fully disordered, at high temperature, and isn't the crystal's.", "An elastically stable crystal can still have unstable vibrations.", "The remaining notes are on the crystal's structure and ground state.", "In our tests on thirteen oxides of pentavalent V, the gap in r²SCAN was from 13% narrower than the measured one to 30% wider, and more often wider."], "caution": "Some of these results are doubtful; see the notes after them.", "values": {"bulk_modulus_GPa": 115, "shear_modulus_GPa": 34.7, "young_modulus_GPa": 94.5, "poisson_ratio": 0.36, "elastically_stable": true, "elastic_constants_GPa": {"C11": 198, "C12": 36.7, "C13": 78.1, "C33": 294, "C44": 36.2, "C66": 6.1}, "density_g_per_cm3": 4.62, "hydrostatic_bulk_modulus_GPa": 111, "bulk_modulus_bounds_GPa": [111, 120], "shear_modulus_bounds_GPa": [20.5, 48.8], "universal_anisotropy_index": 7.0, "bulk_over_shear_modulus": 3.33, "young_moduli_along_x_y_z_GPa": [176, 176, 242], "linear_compressibilities_along_x_y_z_per_TPa": [3.81, 3.81, 1.38], "longitudinal_sound_speed_km_per_s": 5.91, "transverse_sound_speed_km_per_s": 2.74, "mean_sound_speed_km_per_s": 3.09, "debye_temperature_K": 371, "minimum_lattice_thermal_conductivity_W_per_m_K": 1.0}, "measured": ["Measured on LaVO4 (I41/amd): bulk modulus 93 GPa (nanostructure, high-pressure XRD)."], "structure": {"origin_choice": 2, "cell": {"a": 7.468, "c": 6.542}, "sites": [["La", "4a", 0, 0.75, 0.125], ["V", "4b", 0, 0.25, 0.375], ["O", "16h", 0, 0.0731, 0.2087]], "relaxed_in": "r²SCAN", "starting_structure": "a calculated one from the Materials Project"}, "ground_state": {"method": "r²SCAN", "program": "dft", "energy_above_hull_meV_per_atom": 0, "magnetic_order": "none"}, "notes_on_the_results": {"notes": ["The crystal is so anisotropic that its polycrystal's shear modulus, and what follows from that, is only a rough guide."]}, "run_times": {"this_property": ["r²SCAN relaxation in a fixed cell for the elastic constants, 4 runs (12 atoms, 5×5×5 k-mesh): from 9 s (4 steps) to 31 s (7 steps) on 16 vCPUs (AMD EPYC), summing to 68 s."]}}